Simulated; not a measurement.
{"formula": "MgIn4Sn", "space_group": "C2/c", "property": "electric field gradients and quadrupole couplings", "method": {"name": "r²SCAN", "program": "dft", "known_error": "In our tests on 74 crystals, 83 quadrupole couplings of various elements lay typically 10% from the measured ones, and within 25% four times in five, though small ones can be far off."}, "notes": ["The gradients are for atoms at rest. Vzz is the tensor's principal value of largest size. A coupling is the size of eQVzz/h, for the isotope's tabulated quadrupole moment Q (Stone, IAEA, INDC(NDS)-0833, 2021). A site's number counts its element's sites in the structure's order.", "Spin–orbit coupling is left out, which can move the gradients at and beside In and Sn. In our tests it moved some heavy elements' by next to nothing, and Bi's in Bi₂Se₃ by over half.", "The remaining notes are on the crystal's structure and ground state.", "r²SCAN puts grey tin, the reference for Sn, about 0.1 eV per atom too far below white tin, the metal (against the real difference in Mehl et al., arXiv:2010.07168). So a metal's formation energy can be about 0.1 eV too high for each Sn atom, as our fit to measured intermetallics also finds, with a wide scatter. That changes its energy above the hull only where elemental Sn is a competing phase."], "caution": "Some of these results are doubtful; see the notes after them.", "values": {"sites": {"Mg": {"Vzz_1e21_V_per_m2": -0.42, "asymmetry": 0.97, "isotope": "25Mg", "quadrupole_coupling_size_MHz": 2.02, "highest_NQR_line_MHz": 0.538}, "In1": {"Vzz_1e21_V_per_m2": -4.2, "asymmetry": 0.91, "Vzz_axis": "at 25° to its shortest bond (to In)", "isotope": "115In", "quadrupole_coupling_size_MHz": 78.5, "highest_NQR_line_MHz": 12.2}, "In2": {"Vzz_1e21_V_per_m2": 2.94, "asymmetry": 0.97, "Vzz_axis": "at 76° to its shortest bond (to In)", "isotope": "115In", "quadrupole_coupling_size_MHz": 54.9, "highest_NQR_line_MHz": 8.41}, "Sn": {"Vzz_1e21_V_per_m2": -9.25, "asymmetry": 0.43}}}, "structure": {"cell": {"a": 6.2, "b": 17.702, "c": 5.644, "beta": 96.55}, "sites": [["Mg", "4e", 0, 0.2025, 0.25], ["In", "8f", 0.2485, 0.0413, 0.2492], ["In", "8f", 0.2493, 0.137, 0.7474], ["Sn", "4e", 0, 0.7017, 0.25]], "relaxed_in": "r²SCAN", "starting_structure": "a calculated one from the Alexandria database"}, "ground_state": {"method": "r²SCAN", "program": "dft", "energy_above_hull_meV_per_atom": 56, "magnetic_order": "none"}, "notes_on_the_results": {"notes": ["At In1, a coarser mesh of k-points changes the gradient by 9%.", "At In2, a coarser mesh of k-points changes the gradient by 7%.", "By Löwdin's projections, In1's p orbital along the axis of Vzz holds 0.67 electrons, and the two across it 0.60 each on average; In2's p orbital along the axis of Vzz holds 0.64 electrons, and the two across it 0.66 each on average. These counts move charge from anions to cations, so they compare only between sites with like neighbours, and to about 0.03 electron. In our tests an imbalance of under 0.2 electron followed the gradient poorly.", "At Mg and Sn, a coarser mesh of k-points may change the gradient by up to a quarter, or by 0.04 × 10²¹ V/m² where it is small.", "Where the asymmetry is near 1, Vzz's sign and axis say little."]}, "run_times": {"this_property": ["r²SCAN single point with electric field gradients, 2 runs (12 atoms): 16 s (320 k-points) and 24 s (600 k-points) on 16 vCPUs (AMD EPYC).", "r²SCAN single point (12 atoms, 320 k-points): 23 s on 16 vCPUs (AMD EPYC).", "Together these used 17 vCPU-minutes."]}}